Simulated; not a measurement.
{"formula": "Tm2Au2Sn", "space_group": "P4_2/mnm", "property": "optical response and colour of a metal", "method": {"name": "r²SCAN", "program": "our DFT code", "known_error": "In our tests on 21 metals, its reflectance near 633 nm missed the measured one by 4 percentage points in the median, but by 19 to 28 in copper, TiN and AuAl₂, and in an earlier test by 38 in VN."}, "notes": ["The spectrum is that of independent particles, without local fields or spin–orbit coupling. The free electrons' damping isn't calculated, but taken as 0.1 eV. The transitions between bands are smeared by 0.1 eV, and their lifetimes, which would smooth peaks and dips, are left out.", "A reflectance is a flat surface's at normal incidence, and the colour is that of its mirror reflection in daylight. They and ε are means over polarisations. The film is free-standing and has that mean ε, and the sunlight is AM1.5G. The sphere is far smaller than the wavelength, and a value for a range is a mean over photon energy.", "r²SCAN puts the filled d bands of Au too high, so any transitions from them begin too low, in a true metal by some tenths of an eV. The 4f electrons of Tm are held in the core, so every transition from or to them is missing.", "The lowest plasmon is taken as the first energy at which ε₁ rises through zero with an ε₂ under 2, or under 5 if that zero is sharp. The strongest peak of energy loss can lie far higher. Over 8 eV ε₁ often grazes zero, so the plasmon can be many eV wide, and another zero could have counted. Its energy hasn't been tested against measurement.", "The remaining notes are on the crystal's structure and ground state.", "Tm is calculated as trivalent, with its 4f electrons held in the core, so their moment and levels are left out. Its PAW file is pslibrary's, regenerated with an added f projector that was set by agreement with VASP.", "The ground state's values with spin–orbit coupling are our DFT code's without it, plus the changes that VASP finds in r²SCAN, since our DFT code can't add it with our PAW files that hold 4f electrons in the core."], "values": {"unscreened_plasma_energy_of_free_electrons_eV": 3.28, "least_unscreened_plasma_energy_over_polarisations_eV": 2.82, "polarisation_of_plasmon_and_onset": "along c", "lowest_plasmon_eV": 14.34, "interband_onset_eV": null, "reflectance_percent": {"450 nm": 58, "550 nm": 63, "633 nm": 59, "650 nm": 59}, "permittivity_at_633_nm": {"ε1": 0.24, "ε2": 23}, "interband_ε2": {"0.5 eV": 68, "0.75 eV": 53, "1 eV": 50, "1.25 eV": 34, "1.5 eV": 28, "2 eV": 23, "3 eV": 14, "5 eV": 5.4}, "colour_CIELAB": {"L*": 83, "a*": -3, "b*": 3, "C*": 4}, "sunlight_absorbed_by_an_opaque_piece_percent": 37, "daylight_through_a_10_nm_film_percent": 19, "width_of_hyperbolic_range_eV": 0.0, "absorption_of_a_small_sphere_in_water_um2_per_um3": {"400 to 700 nm": 16, "700 to 1350 nm": 3.8}, "mean_interband_ε2_from_800_to_2500_nm": 45}, "structure": {"cell": {"a": 7.775, "c": 7.37}, "sites": [["Tm", "4f", 0.1567, 0.1567, 0], ["Tm", "4g", 0.3172, 0.6828, 0], ["Au", "8j", 0.3716, 0.3716, 0.2222], ["Sn", "4d", 0, 0.5, 0.25]], "relaxed_in": "r²SCAN", "starting_structure": "a calculated one from the Materials Project"}, "ground_state": {"method": "r²SCAN", "program": "our DFT code", "energy_above_hull_meV_per_atom": 36, "magnetic_order_without_4f_moments": "none"}, "notes_on_the_results": {"notes": ["The free electrons' plasma energy is 3.28 eV (2.8 across c and 4.0 along c). The plasmon is given for light polarised along c, where the crystal conducts best. That polarisation's ε₁ first rises through zero at 6.22 eV, but with an ε₂ of 3.9 that is too damped to count as a plasmon. With such a loss a zero counts only if its width is under a fifth of its energy, and this one's width is 3.25 eV. The lowest zero that is sharp, or has little loss, is the plasmon at 14.34 eV.", "For light polarised along c, the ε₂ of the transitions between bands is already over 1 at 0.3 eV, the lowest energy that is looked at, so no onset is given. A clear window, in which it stays under 1 just above the plasmon, is looked for only where the plasmon lies under 5 eV.", "At 633 nm, by axis, ε is 5.8 + 27i across c and −11 + 14i along c. Depending on the polarisation, it reflects 55% across c and 67% along c, a contrast of 11 points by the unrounded values.", "The absorption of a small sphere of it in water has no strong, clear peak between 0.5 and 5 eV, but rises to 85 μm² per μm³ by 5 eV. The sphere's plasmon needs ε₁ near −3.5 and a small ε₂.", "From 0.37 eV to 2.18 eV, ε₁ is negative for one polarisation and positive for another, and that is the widest of several such stretches. But to count as hyperbolic it has to be larger in size than ε₂ in both, and no such range is 0.05 eV wide. Within that stretch it comes nearest at 0.65 eV, where ε is 24 + 42i across c and −46 + 81i along c."]}, "run_times": {"this_property": ["Our DFT code, r²SCAN single point with independent-particle optics (20 atoms, 128 k-points, 315 bands, k·p interpolation between the k-points): 5.9 min on 4 vCPUs (AMD EPYC)."]}}